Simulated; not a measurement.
{"material": "amorphous SiO₂/largely crystalline HfO₂ with an oxide layer of 50% Ga and 50% Po", "family": "dipole layers between amorphous silica and largely crystalline hafnia", "design": {"dopant": "Ga", "codopant": "Po", "share": 50}, "added_cations_1e14_per_cm2": {"Ga": 3.63, "Po": 3.63}, "method": "Learned potentials made this structure. NEP89 quenched the two films, and PET-MAD relaxed them, and then, with every mass set to 25 u, melted the middle of the stack at 5000 K, held it at 3200 K for 4.5 ps, cooled it to 1400 K in 9 ps and then to 100 K, and relaxed it. r²SCAN at 500 eV (PAW, Γ point, dipole correction) then relaxed it for up to 12 steps, towards 0.12 eV/Å. Atoms tagged 0 stayed where the potentials put them, and those tagged 2 moved as one body. The undoped stacks' and crystalline oxides' values were calculated beforehand in the DFT code, with the same PAW files. A threshold shift is the vacuum step of a blank, which is the same stack with a layer of HfO₂, less this stack's.", "check_against_measurements": "This method missed its check: for six elements, differences between mean shifts were 0.32 V off, where 0.25 was allowed and predicting no change gives 0.44. That supports a large change's direction, and not its size. The other quantities are unchecked. No measured shift was compared for Ga. No measured shift was compared for Po.", "limits": "There is no silicon channel, gate metal or fixed charge, and the layer was put at the interface by hand. The potentials have no explicit long-range electrostatics. PET-MAD's energies favour large dipoles more than r²SCAN's do, so it probably exaggerates differences between layers. The slab's free faces can set its gap. The melt's height is fixed by an assumed volume for each oxide, which the added thickness mostly repeats.", "note": "This is one small glass. Its step scatters from glass to glass by 0.6 to 1.2 V, depending on the layer, so only the mean of many is a prediction. A state's shares are as the DFT code divides it among the atoms, and another division would give other shares.", "zero_of_the_shifts": "The blank only adds HfO₂ to HfO₂, which should shift nothing, yet its vacuum step lies 0.26 ± 0.05 V from that of the stack with no layer, for an unknown cause. So the zero of these shifts is unsure by about that much, and those from the blank were mostly more negative than the measured ones.", "threshold_shift_of_all_cells_V": {"mean": -0.516, "standard_error": 0.066, "cells": 127, "mean_from_the_stack_with_no_layer": -0.252}, "r2SCAN": {"vacuum_step_hafnia_less_silica_eV": -0.556, "slab_gap_eV": 3.392, "highest_filled_state_shares": {"O": 0.92, "Si": 0.0, "Hf": 0.02, "Ga": 0.01, "Po": 0.04}, "lowest_empty_state_shares": {"O": 0.49, "Si": 0.04, "Hf": 0.02, "Ga": 0.01, "Po": 0.44}, "threshold_shift_V": -1.014, "largest_force_left_eV_per_angstrom": 0.035, "dopants": {"Ga": {"effective_coordination_number": 3.83, "oxygen_bond_angstrom": 1.84, "share_of_its_oxygens_on_Si": 0.33, "share_of_its_oxygens_on_Hf": 0.53}, "Po": {"effective_coordination_number": 3.75, "oxygen_bond_angstrom": 2.086, "share_of_its_oxygens_on_Si": 0.2, "share_of_its_oxygens_on_Hf": 0.73}}, "Si_O_Si_bridges": 44, "oxygens_on_one_Si": 8, "O_O_bonds": 0}, "structure_from_the_learned_potentials": {"cell_angstrom": [10.5, 10.5, 29.0], "elements": "O Si Si O O Si Si O O Si O O O O O O Si Si O O O O O Si O O O O O Si O O Si Si Si O O O O O Si O Si O O Si O Si O O O O O O Si Si Si O Si O Si O O O O O Si Si Si O O O O O O O Hf O O Hf Hf O Hf O Hf O O Hf O O O Hf O O Hf O Hf O O Hf O O O O Hf O O O Hf Hf O O O Hf O Hf O Hf O O O Hf O Hf O Hf O O O Hf O O Hf O O Hf O Hf O O O Hf O O Ga O O Ga Po O O Po O O Ga Po Po O O O O O O Ga O O", "tags": "0111011010010010000011001111000001011000110100110100011000110100110110001221211212112121121222211112112222122112222121112112211212111221221121221111111111111111111111", "positions_angstrom": [[3.617, 1.126, 7.341], [10.045, 2.741, 11.276], [8.003, 1.588, 13.228], [9.37, 1.568, 10.371], [2.63, 7.328, 5.514], [6.803, 5.666, 11.741], [2.616, 1.726, 11.358], [6.095, 4.151, 5.751], [4.595, 1.759, 17.633], [1.507, 3.139, 6.137], [9.418, 0.23, 5.968], [1.86, 8.404, 9.877], [2.141, 4.634, 5.898], [0.182, 6.115, 5.96], [5.974, 2.757, 10.108], [10.441, 2.784, 5.804], [6.279, 2.517, 5.941], [1.749, 6.162, 6.29], [7.219, 9.412, 6.82], [8.988, 1.961, 7.891], [2.372, 0.04, 11.431], [0.678, 0.305, 13.543], [2.459, 2.173, 5.24], [8.832, 9.543, 6.92], [5.983, 4.307, 12.139], [4.445, 8.739, 10.914], [7.318, 6.384, 13.078], [10.474, 9.449, 11.386], [9.32, 8.074, 6.524], [2.61, 7.685, 8.61], [4.846, 8.746, 6.281], [6.202, 2.205, 7.54], [6.778, 5.261, 6.742], [7.259, 6.52, 14.711], [9.443, 6.507, 6.896], [9.075, 2.741, 12.589], [6.56, 1.753, 12.444], [1.699, 2.822, 7.732], [9.465, 6.393, 8.527], [7.808, 2.2, 5.49], [10.047, 9.886, 12.929], [5.711, 6.511, 10.887], [3.26, 8.761, 6.057], [0.038, 6.499, 11.019], [5.09, 1.649, 5.225], [9.194, 1.832, 6.266], [2.973, 1.717, 9.817], [1.201, 9.816, 10.43], [9.324, 9.931, 8.419], [8.045, 5.574, 10.696], [3.969, 6.852, 8.923], [2.619, 8.9, 7.535], [6.53, 4.688, 8.241], [9.887, 8.551, 13.844], [5.594, 2.788, 11.693], [3.077, 2.262, 8.368], [6.088, 8.315, 7.187], [6.265, 6.781, 6.697], [9.525, 5.635, 10.059], [1.165, 2.442, 11.605], [3.602, 1.123, 5.71], [3.986, 2.374, 12.0], [8.343, 5.433, 6.397], [1.749, 6.509, 7.898], [8.628, 0.153, 12.804], [0.816, 0.415, 9.292], [5.746, 3.326, 8.618], [9.742, 0.9, 8.961], [5.072, 7.633, 9.948], [5.972, 8.356, 8.82], [3.092, 10.142, 5.207], [4.138, 3.494, 8.468], [6.84, 0.669, 17.753], [0.294, 7.87, 21.769], [0.343, 9.621, 23.724], [1.486, 9.472, 20.079], [1.709, 9.619, 22.249], [6.509, 7.9, 15.123], [4.231, 9.93, 19.482], [6.957, 2.612, 22.268], [0.199, 7.833, 19.655], [5.546, 0.867, 21.779], [5.111, 4.47, 16.51], [4.187, 2.518, 19.934], [9.549, 4.363, 23.36], [1.334, 7.866, 17.934], [8.401, 9.617, 23.789], [0.012, 4.224, 19.612], [1.205, 5.869, 16.032], [8.069, 4.362, 21.981], [4.182, 9.407, 16.715], [6.957, 6.113, 22.267], [3.144, 9.617, 23.784], [8.403, 6.116, 23.789], [1.708, 2.618, 22.247], [6.755, 9.682, 20.066], [5.268, 8.136, 19.686], [1.903, 4.863, 13.135], [10.072, 4.083, 10.303], [6.961, 9.614, 22.263], [1.864, 0.912, 18.243], [6.468, 4.226, 17.991], [5.587, 2.612, 23.74], [5.542, 4.362, 21.781], [1.707, 6.119, 22.249], [2.823, 7.869, 21.965], [9.177, 7.756, 18.197], [8.072, 7.864, 21.976], [9.547, 7.865, 23.359], [5.481, 4.154, 19.752], [6.31, 6.147, 20.08], [5.543, 7.858, 21.781], [8.402, 2.612, 23.793], [9.55, 0.866, 23.358], [5.588, 6.111, 23.74], [2.721, 9.442, 18.076], [0.292, 4.368, 21.768], [5.56, 1.011, 19.461], [9.019, 9.788, 16.464], [3.082, 3.991, 16.471], [0.345, 2.618, 23.725], [2.86, 2.757, 18.403], [6.732, 2.577, 20.174], [4.29, 4.366, 23.362], [5.587, 9.615, 23.73], [2.479, 5.986, 17.695], [1.343, 6.167, 20.026], [2.826, 0.867, 21.963], [10.449, 3.566, 15.196], [4.291, 7.865, 23.362], [9.202, 5.922, 19.998], [6.394, 8.137, 17.969], [0.342, 0.935, 19.667], [2.822, 4.371, 21.965], [0.343, 6.116, 23.726], [8.02, 9.559, 18.189], [0.297, 0.872, 21.767], [4.292, 0.865, 23.36], [2.444, 2.003, 14.781], [9.637, 2.451, 19.391], [8.074, 0.865, 21.973], [1.828, 3.811, 14.883], [3.145, 2.618, 23.776], [3.145, 6.12, 23.781], [9.98, 5.092, 15.993], [3.945, 4.71, 18.607], [1.416, 4.242, 18.219], [3.505, 9.144, 12.396], [10.38, 8.411, 15.854], [8.766, 6.4, 15.407], [9.53, 9.9, 19.441], [5.79, 1.05, 15.837], [2.309, 7.746, 12.748], [5.338, 2.891, 15.3], [5.198, 7.938, 16.386], [7.945, 6.026, 18.365], [1.986, 6.135, 11.633], [1.552, 9.688, 16.058], [7.655, 1.586, 14.807], [3.637, 7.532, 18.775], [6.428, 5.301, 15.326], [4.184, 6.376, 16.465], [1.554, 2.668, 20.168], [2.151, 0.238, 14.624], [3.708, 10.059, 13.879], [9.457, 4.769, 17.744]]}, "structure_after_r2SCAN": {"cell_angstrom": [10.5, 10.5, 29.0], "elements": "O Si Si O O Si Si O O Si O O O O O O Si Si O O O O O Si O O O O O Si O O Si Si Si O O O O O Si O Si O O Si O Si O O O O O O Si Si Si O Si O Si O O O O O Si Si Si O O O O O O O Hf O O Hf Hf O Hf O Hf O O Hf O O O Hf O O Hf O Hf O O Hf O O O O Hf O O O Hf Hf O O O Hf O Hf O Hf O O O Hf O Hf O Hf O O O Hf O O Hf O O Hf O Hf O O O Hf O O Ga O O Ga Po O O Po O O Ga Po Po O O O O O O Ga O O", "tags": "0111011010010010000011001111000001011000110100110100011000110100110110001221211212112121121222211112112222122112222121112112211212111221221121221111111111111111111111", "positions_angstrom": [[3.617, 1.126, 7.341], [10.044, 2.758, 11.25], [7.99, 1.601, 13.178], [9.392, 1.568, 10.351], [2.63, 7.328, 5.514], [6.799, 5.681, 11.7], [2.61, 1.751, 11.356], [6.095, 4.151, 5.751], [4.59, 1.89, 17.449], [1.507, 3.139, 6.137], [9.418, 0.23, 5.968], [1.848, 8.415, 9.857], [2.141, 4.634, 5.898], [0.182, 6.115, 5.96], [5.978, 2.776, 10.106], [10.441, 2.784, 5.804], [6.279, 2.517, 5.941], [1.749, 6.162, 6.29], [7.219, 9.412, 6.82], [8.988, 1.961, 7.891], [2.351, 0.058, 11.391], [0.597, 0.337, 13.451], [2.459, 2.173, 5.24], [8.832, 9.543, 6.92], [5.998, 4.327, 12.132], [4.431, 8.746, 10.892], [7.341, 6.469, 12.983], [10.435, 9.484, 11.285], [9.32, 8.074, 6.524], [2.61, 7.685, 8.61], [4.846, 8.746, 6.281], [6.202, 2.205, 7.54], [6.778, 5.261, 6.742], [7.254, 6.653, 14.605], [9.443, 6.507, 6.896], [9.05, 2.756, 12.54], [6.531, 1.753, 12.421], [1.699, 2.822, 7.732], [9.465, 6.393, 8.527], [7.808, 2.2, 5.49], [9.988, 9.889, 12.831], [5.678, 6.493, 10.858], [3.26, 8.761, 6.057], [0.015, 6.51, 11.012], [5.09, 1.649, 5.225], [9.194, 1.832, 6.266], [2.976, 1.723, 9.813], [1.194, 9.846, 10.381], [9.324, 9.931, 8.419], [8.027, 5.567, 10.65], [3.969, 6.852, 8.923], [2.619, 8.9, 7.535], [6.53, 4.688, 8.241], [9.866, 8.54, 13.713], [5.586, 2.813, 11.688], [3.077, 2.262, 8.368], [6.088, 8.315, 7.187], [6.265, 6.781, 6.697], [9.515, 5.639, 10.048], [1.16, 2.472, 11.566], [3.602, 1.123, 5.71], [3.979, 2.42, 11.972], [8.343, 5.433, 6.397], [1.749, 6.509, 7.898], [8.57, 0.158, 12.709], [0.838, 0.432, 9.218], [5.746, 3.326, 8.618], [9.753, 0.901, 8.946], [5.069, 7.64, 9.94], [5.972, 8.356, 8.82], [3.092, 10.142, 5.207], [4.138, 3.494, 8.468], [6.804, 0.745, 17.534], [0.287, 7.988, 21.571], [0.336, 9.739, 23.526], [1.467, 9.586, 19.875], [1.702, 9.738, 22.051], [6.488, 8.038, 14.968], [4.224, 10.048, 19.287], [6.951, 2.731, 22.07], [0.17, 7.942, 19.468], [5.539, 0.986, 21.581], [5.083, 4.55, 16.34], [4.174, 2.629, 19.755], [9.542, 4.482, 23.162], [1.3, 7.98, 17.747], [8.394, 9.735, 23.591], [-0.025, 4.336, 19.426], [1.166, 5.967, 15.881], [8.062, 4.481, 21.783], [4.174, 9.513, 16.55], [6.951, 6.232, 22.069], [3.137, 9.736, 23.586], [8.396, 6.235, 23.591], [1.702, 2.737, 22.048], [6.75, 9.791, 19.86], [5.256, 8.254, 19.503], [1.902, 4.93, 12.994], [10.075, 4.095, 10.273], [6.954, 9.733, 22.065], [1.853, 1.031, 18.056], [6.446, 4.362, 17.811], [5.581, 2.731, 23.542], [5.535, 4.48, 21.583], [1.7, 6.238, 22.051], [2.817, 7.988, 21.767], [9.14, 7.861, 18.018], [8.065, 7.983, 21.778], [9.541, 7.984, 23.161], [5.458, 4.268, 19.57], [6.316, 6.266, 19.867], [5.536, 7.977, 21.582], [8.395, 2.731, 23.595], [9.543, 0.984, 23.16], [5.581, 6.229, 23.542], [2.697, 9.564, 17.9], [0.285, 4.486, 21.57], [5.55, 1.127, 19.274], [9.006, 9.854, 16.268], [3.066, 4.042, 16.297], [0.338, 2.737, 23.527], [2.837, 2.865, 18.237], [6.715, 2.696, 19.963], [4.284, 4.485, 23.163], [5.58, 9.733, 23.532], [2.447, 6.103, 17.568], [1.342, 6.286, 19.8], [2.819, 0.985, 21.765], [10.408, 3.665, 15.008], [4.284, 7.984, 23.163], [9.174, 6.036, 19.811], [6.381, 8.214, 17.781], [0.325, 1.056, 19.479], [2.815, 4.49, 21.767], [0.337, 6.235, 23.528], [8.007, 9.655, 17.994], [0.29, 0.991, 21.569], [4.285, 0.984, 23.162], [2.396, 2.099, 14.519], [9.611, 2.562, 19.224], [8.068, 0.984, 21.775], [1.792, 3.902, 14.737], [3.138, 2.736, 23.578], [3.138, 6.238, 23.583], [9.956, 5.167, 15.86], [3.916, 4.826, 18.434], [1.389, 4.349, 18.033], [3.477, 9.164, 12.362], [10.376, 8.483, 15.722], [8.741, 6.517, 15.328], [9.516, 10.027, 19.232], [5.753, 1.149, 15.676], [2.284, 7.764, 12.667], [5.371, 3.0, 15.11], [5.157, 8.023, 16.23], [7.906, 6.131, 18.177], [1.967, 6.194, 11.525], [1.518, 9.8, 15.933], [7.66, 1.604, 14.752], [3.622, 7.65, 18.599], [6.408, 5.448, 15.216], [4.135, 6.47, 16.288], [1.538, 2.783, 19.97], [2.094, 0.331, 14.502], [3.678, 10.15, 13.795], [9.403, 4.844, 17.58]]}, "run_times": ["melt and quench of 2 cells with the learned potential PET-MAD, 64 runs (166 atoms): 2,006 to 6,921 s each on 4 vCPUs (AMD EPYC, Intel Xeon).", "r²SCAN relaxation, 128 runs (166 atoms): 451 to 1,874 s each on 16 vCPUs (AMD EPYC, Intel Xeon).", "HSE06 single point, 4 runs (166 atoms): 658 to 1,834 s each on 16 vCPUs (AMD EPYC, Intel Xeon)."]}